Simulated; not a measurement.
{"formula": "SrYIn4O8", "space_group": "R3m", "property": "electric field gradients and quadrupole couplings", "method": {"name": "r²SCAN", "program": "dft", "known_error": "In our tests on 74 crystals, 83 quadrupole couplings of various elements lay typically 10% from the measured ones, and within 25% four times in five, though small ones can be far off."}, "notes": ["The gradients are for atoms at rest. Vzz is the tensor's principal value of largest size. A coupling is the size of eQVzz/h, for the isotope's tabulated quadrupole moment Q (Stone, IAEA, INDC(NDS)-0833, 2021). A site's number counts its element's sites in the structure's order.", "Spin–orbit coupling is left out, which can move the gradients at and beside In. In our tests it moved some heavy elements' by next to nothing, and Bi's in Bi₂Se₃ by over half."], "caution": "Some of these results are doubtful; see the notes after them.", "structure": {"cell": {"a": 6.643, "c": 16.597}, "sites": [["Sr", "3a", 0, 0, 0], ["Y", "3a", 0, 0, 0.3729], ["In", "3a", 0, 0, 0.7497], ["In", "9b", 0.1652, 0.8348, 0.2082], ["O", "3a", 0, 0, 0.1433], ["O", "3a", 0, 0, 0.6105], ["O", "9b", 0.155, 0.845, 0.4641], ["O", "9b", 0.189, 0.811, 0.9498]], "relaxed_in": "r²SCAN", "starting_structure": "a calculated one from the Alexandria database"}, "values": {"sites": {"Sr": {"Vzz_1e21_V_per_m2": -0.99, "asymmetry": 0.0, "isotope": "87Sr", "quadrupole_coupling_size_MHz": 7.28, "highest_NQR_line_MHz": 1.21}, "Y": {"Vzz_1e21_V_per_m2": -9.25, "asymmetry": 0.0}, "In1": {"Vzz_1e21_V_per_m2": 1.54, "asymmetry": 0.0, "Vzz_axis": "along c (towards a neighbouring O)", "isotope": "115In", "quadrupole_coupling_size_MHz": 28.7, "highest_NQR_line_MHz": 4.78}, "In2": {"Vzz_1e21_V_per_m2": -5.57, "asymmetry": 0.16, "Vzz_axis": "at 44° to its shortest bond (to O)", "isotope": "115In", "quadrupole_coupling_size_MHz": 104, "highest_NQR_line_MHz": 17.3}, "O1": {"Vzz_1e21_V_per_m2": -5.16, "asymmetry": 0.0, "isotope": "17O", "quadrupole_coupling_size_MHz": 3.2, "highest_NQR_line_MHz": 0.959}, "O2": {"Vzz_1e21_V_per_m2": 3.42, "asymmetry": 0.0, "isotope": "17O", "quadrupole_coupling_size_MHz": 2.12, "highest_NQR_line_MHz": 0.635}, "O3": {"Vzz_1e21_V_per_m2": -5.76, "asymmetry": 0.83, "isotope": "17O", "quadrupole_coupling_size_MHz": 3.57, "highest_NQR_line_MHz": 0.969}, "O4": {"Vzz_1e21_V_per_m2": -5.31, "asymmetry": 0.8, "isotope": "17O", "quadrupole_coupling_size_MHz": 3.29, "highest_NQR_line_MHz": 0.899}}}, "ground_state": {"method": "r²SCAN", "program": "dft", "energy_above_hull_meV_per_atom": 120, "magnetic_order": "none"}, "notes_on_the_results": {"notes": ["By Löwdin's projections, In1's p orbital along the axis of Vzz holds 0.36 electrons, and the two across it 0.35 each on average; In2's p orbital along the axis of Vzz holds 0.41 electrons, and the two across it 0.39 each on average. These counts move charge from anions to cations, so they compare only between sites with like neighbours, and to about 0.03 electron. In our tests an imbalance of under 0.2 electron followed the gradient poorly.", "At Sr, Y, O1, O2, O3 and O4, a coarser mesh of k-points may change the gradient by up to a quarter, or by 0.04 × 10²¹ V/m² where it is small.", "Where the asymmetry is near 1, Vzz's sign and axis say little.", "The remaining notes are on the crystal's structure and ground state.", "The ground state's Fermi level lies about 2.0 eV above a gap of about 1.3 eV, with 1 electron between them for every 14 atoms, and about 0.5 eV below a gap of about 0.6 eV, with 1 hole between them for every 14 atoms."]}, "run_times": {"this_property": ["r²SCAN single point with electric field gradients (14 atoms, 1,024 k-points): 22 s on 16 vCPUs (Intel Xeon).", "r²SCAN single point with electric field gradients (14 atoms, 432 k-points): 21 s on 4 vCPUs (AMD EPYC).", "r²SCAN single point (14 atoms, 432 k-points): 22 s on 4 vCPUs (AMD EPYC).", "Together these used 8.7 vCPU-minutes."]}}